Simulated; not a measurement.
{"formula": "CuMo6Te6", "space_group": "C2", "property": "relaxed structure and formation energy", "method": {"name": "r²SCAN+rVV10", "program": "dft", "known_error": "On layered crystals in our tests, it missed measured formation enthalpies by 0.08 eV per atom and volumes by 1.9% on average. Its competing phases and elements may have used any of our builds. Put on one zero, their energies agreed within 0.13 meV per atom in nine of ten, but about one magnetic run in fifty ended in another state."}, "notes": ["A learned potential took the relaxation's first steps, and DFT finished it. No distortion of lower symmetry was looked for, except any that an order of spins or orbitals brings, so the crystal may be unstable against one.", "The values with spin–orbit coupling rest on a further run, with no atom moved. All the others leave it out.", "The hull is built from a list of measured and predicted phases of these elements, in the same method. Most of those were relaxed by a learned potential and then loosely by DFT, which in a few left the potential's cell as it was.", "In our tests the cohesive energies of 22 transition metals missed by 0.4 eV per atom on average, and a compound carries its elements' errors in proportion.", "The states at the Fermi level are averaged over about 0.1 eV.", "A label such as Mo1 counts that element's sites, in the structure's order.", "The formation energy is relative to fcc Cu, bcc Mo and trigonal Te."], "caution": "Some of these results are doubtful; see the notes after them.", "structure": {"cell": {"a": 17.346, "b": 4.587, "c": 9.511, "beta": 122.03}, "sites": [["Cu", "2a", 0, 0, 0], ["Mo", "4c", 0.1462, 0.7688, 0.91], ["Mo", "4c", 0.1937, 0.2681, 0.8122], ["Mo", "4c", 0.2025, 0.2676, 0.0968], ["Te", "4c", 0.028, 0.2812, 0.795], ["Te", "4c", 0.1302, 0.7686, 0.6013], ["Te", "4c", 0.154, 0.7561, 0.218]], "relaxed_in": "r²SCAN+rVV10", "before_relaxation": {"source": "a guess, made by putting other elements into another crystal's structure, and relaxing or resizing it with learned potentials", "space_group": "C2", "cell": {"a": 17.13, "b": 4.651, "c": 9.76, "beta": 120.62}, "sites": [["Cu", "2a", 0, 0, 0], ["Mo", "4c", 0.146, 0.7546, 0.9116], ["Mo", "4c", 0.1973, 0.2538, 0.8196], ["Mo", "4c", 0.1984, 0.2529, 0.0901], ["Te", "4c", 0.0284, 0.2677, 0.7944], ["Te", "4c", 0.1383, 0.755, 0.6191], ["Te", "4c", 0.1492, 0.7409, 0.2085]]}}, "values": {"formation_energy_eV_per_atom": -0.238, "energy_above_hull_meV_per_atom": 0, "cohesive_energy_eV_per_atom": 4.48, "band_gap_eV": 0.0, "states_at_fermi_level_per_eV_per_atom": 0.31, "unenhanced_sommerfeld_coefficient_mJ_per_K2_per_mol_of_atoms": 0.73, "density_g_per_cm3": 7.27, "volume_Å3_per_atom": 24.68, "magnetic_order": "none", "formation_energy_with_spin_orbit_eV_per_atom": -0.231, "band_gap_with_spin_orbit_eV": 0.0, "states_at_fermi_level_with_spin_orbit_per_eV_per_atom": 0.34, "dimensions_of_bonding": 2, "is_polar": true, "nearest_neighbours_Å": {"Cu–Te": 2.59, "Mo–Mo": 2.63, "Mo–Te": 2.79}, "neighbours": {"Cu": "4 Te (2 at 2.59 and 2 at 2.61 Å) and 4 Mo (2 at 3.25 and 2 at 3.36 Å) [CuTe₄ tetrahedron, angles 98 to 129°]", "Mo1 and Mo3": "6 Mo at 2.63 to 2.76 Å, 4 Te at 2.80 to 2.93 Å and 1 Cu at 3.25 to 3.36 Å", "Mo2": "6 Mo (2 at 2.63, 1 at 2.75 and 3 at 2.76 Å) and 4 Te at 2.79 to 2.86 Å", "Te1 and Te3": "1 Cu at 2.59 to 2.61 Å and 4 Mo at 2.79 to 2.93 Å", "Te2": "4 Mo (2 at 2.80, 1 at 2.85 and 1 at 2.86 Å)"}, "lowest_mixture_of_other_formulas": [{"formula": "Mo3Te4", "space_group": "R-3", "share_of_atoms": 0.808, "formation_energy_eV_per_atom": -0.291, "structure_is_from": "the Materials Project"}, {"formula": "Mo", "share_of_atoms": 0.115}, {"formula": "Cu", "share_of_atoms": 0.077}], "energy_above_that_mixture_meV_per_atom": -3}, "notes_on_the_results": {"notes": ["Through its 4 Te, Cu shares edges with 4 Mo, and corners with 8 Mo. Through their 4 Te, Mo1 and Mo3 each share edges with 1 Cu and 4 Mo, and corners with 1 Cu and 4 Mo (Mo–Te–Mo 55 to 106°). Through its 4 Te, Mo2 shares edges with 4 Mo, and corners with 2 Cu and 4 Mo (Mo–Te–Mo 55 to 107°).", "The strongest bonds, judged by their lengths, form layers, and the shortest contact between those is Te–Te at 3.86 Å.", "Learned potentials relaxed some other structures of this formula and put them higher, and DFT didn't calculate them, so one may still be lower.", "No lower state came from starting with parallel spins."]}, "run_times": {"relaxation_and_ground_state": ["The learned potential PET-MAD, first guess at the structure, which DFT may not use (13 atoms): 12 s on 4 vCPUs (AMD EPYC).", "r²SCAN+rVV10 single point (13 atoms, 36 k-points, spin-polarised): 35 s on 4 vCPUs (AMD EPYC).", "r²SCAN+rVV10 single point, 3 runs (13 atoms, 120 k-points, light settings): from 9 s to 19 s (spin-polarised) on 16 vCPUs (AMD EPYC), summing to 46 s.", "r²SCAN+rVV10 relaxation, 2 runs (13 atoms): 37 s (120 k-points, 7 steps) and 51 s (288 k-points, 4 steps) on 16 vCPUs (AMD EPYC).", "r²SCAN+rVV10 single point with band energies (13 atoms, 135 k-points, bands at 218 k-points): 44 s on 16 vCPUs (AMD EPYC).", "r²SCAN+rVV10 single point with density of states (13 atoms, 81 k-points, 648-point k-mesh for the density of states): 29 s on 16 vCPUs (AMD EPYC).", "r²SCAN+rVV10+SOC single point with density of states (13 atoms, 81 k-points, 648-point k-mesh for the density of states): 2.1 min on 16 vCPUs (AMD EPYC).", "Together these used 92 vCPU-minutes."]}}